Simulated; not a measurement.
{"formula": "MnCu5Ge2", "space_group": "P4/mmm", "property": "altermagnetism and spin splitting", "method": {"name": "r²SCAN", "program": "dft", "known_error": "Its classing of a given order agreed with a second analysis for all 137 antiferromagnets in our tests, so it is as sure as the calculated order and structure."}, "notes": ["The remaining notes are on the crystal's structure and ground state.", "r²SCAN can give a metal moments that are too large, or that the real one lacks, and can choose the wrong order."], "caution": "The crystal's structure or ground state is in some doubt; see the notes after the results.", "values": {"is_altermagnet": false, "largest_spin_moment_within_a_sphere_μB": 3.66}, "structure": {"cell": {"a": 3.697, "c": 7.464}, "sites": [["Mn", "1a", 0, 0, 0], ["Cu", "1d", 0.5, 0.5, 0.5], ["Cu", "4i", 0, 0.5, 0.2577], ["Ge", "1b", 0, 0, 0.5], ["Ge", "1c", 0.5, 0.5, 0]], "relaxed_in": "r²SCAN", "starting_structure": "a calculated one from the Open Quantum Materials Database"}, "ground_state": {"method": "r²SCAN", "program": "dft", "energy_above_hull_meV_per_atom": 57, "magnetic_order": "antiferromagnetic"}, "notes_on_the_results": {"notes": ["In the calculated order, spins are parallel out to 7.39 Å, and opposed in half of the Mn–Mn pairs at 7.46 Å and in none at 8.27 Å. The real crystal's pattern can be another.", "It isn't an altermagnet, since a translation takes one spin's atoms to the other's, which makes the two spins' bands the same at every k-point. None of the orders that were searched is one.", "The remaining notes are on the crystal's structure and ground state.", "The crystal's relaxation moved far from the starting structure.", "In its magnetic order, a distortion shifts atoms by up to 0.02 Å, which is averaged out in the structure that is given."]}}